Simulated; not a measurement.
{"formula": "HgPuV2O8", "space_group": "C2/m", "property": "relaxed structure and formation energy", "method": {"name": "r²SCAN+U (U = 1 eV on Pu and 1 eV on V)", "program": "dft", "known_error": "On 18 oxides and halides of Np and Pu in our tests, each left out of the fit of its elements' energies, it missed measured formation enthalpies by 0.04 eV per atom on average, but, partly against estimated enthalpies, it put some halides 0.05 to 0.27 too low."}, "notes": ["A learned potential took the relaxation's first steps, and DFT finished it. No distortion of lower symmetry was looked for, except any that an order of spins or orbitals brings, so the crystal may be unstable against one.", "The values with spin–orbit coupling rest on a further run, with no atom moved and the spins started along c. All the others leave it out.", "The hull is built from a list of measured and predicted phases of these elements, in the same method. Most of those were relaxed by a learned potential and then loosely by DFT, which in a few left the potential's cell as it was.", "The energies of the metals with a U, and of O₂, F₂ and Cl₂, each have a shift that is fitted to measured formation enthalpies.", "The density takes Pu's mass number as 244.", "A label such as O1 counts that element's sites, in the structure's order.", "Through its 6 O, Hg shares edges with 2 Pu, and corners with 6 V. Through its 6 O, Pu shares edges with 2 Hg, and corners with 6 V. Through its 4 O, V shares corners with 3 Hg and 3 Pu.", "Our list of phases has no other structure of this formula, so none was compared.", "The moments on plutonium are the spins alone, without the orbital moment, which opposes the spin and is usually as large or larger. The real moments on plutonium, and their order, may be quite different, or they may vanish.", "Plutonium has no stable isotope, so this crystal is radioactive.", "The formation energy isn't corrected for spin–orbit coupling.", "In our tests on NpO₂ and PuO₂, the gap in r²SCAN+U was 0.9 to 1.4 eV too narrow (against the measured gaps in McCleskey et al., J. Appl. Phys. 113, 013515, 2013).", "r²SCAN+U can choose the wrong magnetic order, or give one to a crystal that really has none."], "caution": "Some of these results are doubtful; see the notes after them.", "values": {"formation_energy_eV_per_atom": -2.321, "energy_above_hull_meV_per_atom": 28, "band_gap_eV": 1.83, "gap_is_direct": true, "least_direct_gap_eV": 1.83, "density_g_per_cm3": 5.51, "volume_Å3_per_atom": 16.93, "magnetic_order": "ferromagnetic", "kind_of_order_is_decided_in_this_method": false, "net_moment_μB_per_formula_unit": 4.0, "band_gap_with_spin_orbit_eV": 1.89, "dimensions_of_bonding": 3, "is_polar": false, "nearest_neighbours_Å": {"V–O": 1.68, "Hg–O": 2.01, "Pu–O": 2.23}, "neighbours": {"Hg": "6 O (2 at 2.01 and 4 at 2.80 Å, the nearest two 180° apart)", "Pu": "6 O at 2.23 Å [PuO₆ octahedron, angles 86 to 94°]", "V": "4 O (1 at 1.68, 1 at 1.70 and 2 at 1.73 Å) [VO₄ tetrahedron]", "O1": "1 V at 1.70 Å and 1 Hg at 2.01 Å (V–O–Hg 138°)", "O2": "1 V at 1.68 Å and 1 Pu at 2.23 Å", "O3": "1 V at 1.73 Å, 1 Pu at 2.23 Å and 1 Hg at 2.80 Å"}, "shortest_distances_of_other_pairs_Å": {"Hg–V": 3.47, "Pu–V": 3.63, "Hg–Pu": 3.86}, "lowest_mixture_of_other_formulas": [{"formula": "HgV2O6", "space_group": "Pbca", "share_of_atoms": 0.75, "formation_energy_eV_per_atom": -1.927, "structure_is_from": "the Materials Project"}, {"formula": "PuO2", "space_group": "Fm-3m", "share_of_atoms": 0.25, "formation_energy_eV_per_atom": -3.613, "structure_is_from": "the Materials Project"}], "energy_above_that_mixture_meV_per_atom": 28}, "structure": {"cell": {"a": 9.04, "b": 5.863, "c": 7.729, "beta": 97.35}, "sites": [["Hg", "2a", 0, 0, 0], ["Pu", "2c", 0, 0, 0.5], ["V", "4i", 0.3354, 0, 0.2743], ["O", "4i", 0.2204, 0, 0.0814], ["O", "4i", 0.2365, 0, 0.4447], ["O", "8j", 0.0545, 0.258, 0.71]], "relaxed_in": "r²SCAN+U (U = 1 eV on Pu and 1 eV on V)", "before_relaxation": {"source": "a calculated one from the Alexandria database", "space_group": "C2/m", "cell": {"a": 9.28, "b": 5.955, "c": 8.009, "beta": 99.57}, "sites": [["Hg", "2a", 0, 0, 0], ["Pu", "2c", 0, 0, 0.5], ["V", "4i", 0.3293, 0, 0.2793], ["O", "4i", 0.2194, 0, 0.0794], ["O", "4i", 0.2228, 0, 0.4346], ["O", "8j", 0.0603, 0.2576, 0.697]]}}, "notes_on_the_results": {"notes": ["The formation energy is relative to solid Hg, Pu's fitted energy, V's fitted energy and O₂'s fitted energy.", "The magnetic order is undecided, since the lowest states are too close to rank with confidence.", "The gap depends on the order: in r²SCAN+U and on the same k-points, another state, with opposed spins and no net moment, has a gap that is 0.06 eV wider.", "Occupations of the f and d shells' natural orbitals, out of 1 for each spin, with U = 1 eV on Pu and 1 eV on V: Pu, majority 0.99, 0.98 × 3, 0.16, 0.14, 0.10 and minority 0.11 × 2, 0.10, 0.04 × 3, 0.00; V, majority 0.35 × 2, 0.34, 0.30, 0.29 and minority 0.35, 0.34, 0.33, 0.29, 0.28. These 5f orbitals are found without spin–orbit coupling, which would mix them, so the real states are combinations of them.", "The electrons with a U may settle in several states, and this is the lowest that a search found in this cell.", "The band gap is direct, at the zone-boundary point k = (0.5, 0.5, −0.5). Both edges of the gap belong to the majority spin. The conduction bands are as low at a point near k = (0.12, 0.36, −0.5), to within 0.01 eV. Here k is in the reciprocal axes of the conventional cell."]}, "run_times": {"relaxation_and_ground_state": ["The learned potential PET-OMat, first guess at the structure, which DFT may not use (12 atoms): 7 s on 4 vCPUs (AMD EPYC).", "r²SCAN+U single point, 10 runs (spin-polarised): from 16 s (12 atoms, 30 k-points, light settings) to 2.2 min (24 atoms, 18 k-points, light settings) on 4 vCPUs (Intel Xeon), summing to 11 min.", "r²SCAN+U single point, 6 runs (spin-polarised): from 20 s (24 atoms, 16 k-points, light settings) to 61 s (24 atoms, 18 k-points, light settings) on 16 vCPUs, summing to 4.2 min.", "r²SCAN+U search for the lowest filling of the orbitals, 2 runs (12 atoms, 16 k-points, spin-polarised, light settings): 29 to 33 s each on 4 vCPUs (Intel Xeon).", "r²SCAN+U relaxation (12 atoms, 48 k-points, spin-polarised, 9 steps): 52 s on 16 vCPUs (AMD EPYC).", "r²SCAN+U single point with band energies, 3 runs (12 atoms, 196 k-points, spin-polarised): from 20 s (bands at 43 k-points) to 2.4 min (bands at 106 k-points) on 16 vCPUs, summing to 3.3 min.", "r²SCAN+U single point with band energies (12 atoms, 36 k-points, bands at 17 k-points, spin-polarised): 51 s on 4 vCPUs (Intel Xeon).", "r²SCAN+U+SOC single point with band energies (12 atoms, 36 k-points, bands at 17 k-points): 3.7 min on 16 vCPUs (AMD EPYC).", "Together these used 4.1 vCPU-hours."]}}